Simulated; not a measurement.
{"formula": "Zr3NiIr2Zn3", "space_group": "P-62m", "property": "Bader charges", "method": {"name": "r²SCAN, with Bader's analysis of the density", "program": "our DFT code", "known_error": "In our tests on over 100 crystals, our DFT code's and VASP's mean charges of an element differed by 0.01 e in the median, and by about 0.3 e at most, in perchlorates, where our DFT code's match a calculation with all the electrons."}, "notes": ["A Bader charge is not an oxidation state: in a salt it's usually smaller, and in an alloy it also counts how the atoms share the space.", "Our own script averages the atoms' charges, and gives any maximum of the density on a bond between two like atoms of a non-metal or metalloid to those atoms.", "Electrons between the atoms, as in an electride, count as an atom's unless the density has a maximum there.", "The values leave out spin–orbit coupling."], "structure": {"cell": {"a": 7.059, "c": 3.442}, "sites": [["Zr", "3f", 0.4027, 0, 0], ["Ni", "1a", 0, 0, 0], ["Ir", "2d", "1/3", "2/3", 0.5], ["Zn", "3g", 0.7522, 0, 0.5]], "relaxed_in": "r²SCAN", "starting_structure": "a calculated one from the Open Quantum Materials Database"}, "values": {"mean_charges_e": {"Zr": 1.67, "Ni": -0.86, "Ir": -1.92, "Zn": -0.11}, "mean_basin_volumes_Å3": {"Zr": 13.6, "Ni": 15.7, "Ir": 23.9, "Zn": 14.8}}, "ground_state": {"method": "r²SCAN", "program": "our DFT code", "energy_above_hull_meV_per_atom": 39, "magnetic_order": "none"}, "run_times": {"this_property": ["Our DFT code, r²SCAN single point with Bader charges (9 atoms, 735 k-points): 40 s on 4 vCPUs (AMD EPYC)."]}}